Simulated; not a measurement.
{"formula": "Pa2ZnAl3", "space_group": "P6_3/mmc", "property": "plasma frequency and Fermi velocity", "method": {"name": "r²SCAN", "program": "The DFT code and BoltzTraP2 26.3.1", "known_error": "In our tests on 28 metals, its plasma frequencies missed the measured ones by 13% in the median and were mostly too high, most of all in the magnets Fe and FeSn, at 1.7 and 2.6 times the measured."}, "notes": ["BoltzTraP2 interpolated the bands from 1296 irreducible k-points. The sums over the Fermi surface are at 300 K, without spin–orbit coupling. The plasma frequency is Drude's, unscreened. All electrons are taken to have one mean free path λ, which isn't calculated. Correlations that make electrons heavier are left out.", "In reality an actinide's 5f bands are much changed by spin–orbit coupling and by correlation, which are left out, so these figures are only a rough guide wherever those bands reach the Fermi level.", "These are the figures of the magnetic order that is given, and can change much with that order.", "The remaining notes are on the crystal's structure and ground state.", "Few compounds of Pa have been made, so a missing competing phase is likelier than usual.", "A partly filled 5f shell has several states in r²SCAN, and a calculation can end in one that is up to 0.1 eV per atom above the lowest, with another gap and another ranking of the magnetic orders. In our tests, r²SCAN's volumes for metals with moments on uranium, plutonium or americium ran from 6% too small to 15% too large.", "The ground state's moments on protactinium are the spins alone, without the orbital moments that spin–orbit coupling brings. The real moments on protactinium, and their order, may be quite different, and in many such metals they vanish.", "DFT can miss strong correlation in the 5f bands of protactinium, so the real states at the Fermi level may be quite different."], "caution": "The crystal's structure or ground state is in some doubt; see the notes after the results.", "values": {"plasma_frequency_eV": 2.98, "rms_fermi_velocity_1e5_m_per_s": 2.93, "resistivity_times_mean_free_path_1e-16_ohm_m2": 17.7, "lowest_plasma_frequency_eV": 2.81, "highest_plasma_frequency_eV": 3.29, "resistivity_times_mean_free_path_along_best_axis_1e-16_ohm_m2": 14.8, "resistivity_times_mean_free_path_along_worst_axis_1e-16_ohm_m2": 19.7, "spin_polarisation_of_current_percent": 18}, "structure": {"cell": {"a": 5.605, "c": 8.518}, "sites": [["Pa", "4f", "1/3", "2/3", 0.0893], ["Zn", "2a", 0, 0, 0], ["Al", "6h", 0.828, 0.656, 0.25]], "relaxed_in": "r²SCAN", "starting_structure": "a calculated one from the Open Quantum Materials Database"}, "ground_state": {"method": "r²SCAN", "program": "dft", "energy_above_hull_meV_per_atom": 0, "magnetic_order": "ferromagnetic", "kind_of_order_is_decided_in_this_method": false}, "notes_on_the_results": {"notes": ["The plasma frequency is 2.81 eV in the ab plane and 3.29 along c, with a root mean square of 2.98.", "The resistivity times λ is 19.7 × 10⁻¹⁶ Ω m² in the ab plane and 14.8 along c, with a harmonic mean of 17.7.", "The mean plasma frequency is 2.29 eV for the majority spin and 1.91 eV for the minority spin, which add in squares. In these sums the two spins have 0.49 and 0.28 states per eV and atom, with root-mean-square velocities of 2.82 and 3.11 × 10⁵ m/s. With one relaxation time, the current's spin polarisation is 18%, in favour of the majority spin.", "The remaining notes are on the crystal's structure and ground state.", "The magnetic order is undecided, since the lowest states are too close to rank with confidence. DFT often gives a metal weak moments that the real one lacks, so this one's may not be real."]}, "run_times": {"this_property": ["r²SCAN single point with band energies, 10 runs (12 atoms, 600 k-points, spin-polarised): from 20 s (bands at 95 k-points) to 73 s (bands at 648 k-points) on 16 vCPUs (Intel Xeon), summing to 7.9 min.", "BoltzTraP2, band interpolation and Boltzmann transport, 5 runs (12 atoms, 22 bands): from 7 s (48 irreducible k-points) to 27 s (1,296 irreducible k-points) on 4 vCPUs (AMD EPYC), summing to 59 s.", "Together these used 2.2 vCPU-hours."]}}